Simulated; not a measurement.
{"formula": "Ca3P", "space_group": "Pnma", "property": "electric field gradients and quadrupole couplings", "method": {"name": "r²SCAN+rVV10", "program": "dft", "known_error": "In our tests on 74 crystals, none a known magnet or with a U, 83 quadrupole couplings lay typically 10% from the measured ones, but small ones can be far off, and in four salts with nearly degenerate d orbitals Fe's Mössbauer splittings were mostly 1.6 to 3 times too large."}, "notes": ["The gradients are for atoms at rest. Vzz is the tensor's principal value of largest size. A coupling is the size of eQVzz/h, for the isotope's tabulated quadrupole moment Q (Stone, IAEA, INDC(NDS)-0833, 2021). A site's number counts its element's sites in the structure's order.", "The gradients are those of the magnetic state, whose order, uneven filling of the orbitals or slight distortion can give a site a gradient or an asymmetry that the structure's symmetry forbids. Where it makes a site's atoms differ, the largest is given. An NQR line leaves out the hyperfine field of that order, which would split it."], "caution": "Some of these results are doubtful; see the notes after them.", "structure": {"cell": {"a": 7.459, "b": 9.928, "c": 6.593}, "sites": [["Ca", "4c", 0.0461, 0.25, 0.1609], ["Ca", "8d", 0.1706, 0.0693, 0.6734], ["P", "4c", 0.3785, 0.25, 0.9338]], "relaxed_in": "r²SCAN+rVV10", "starting_structure": "a calculated one from the Alexandria database"}, "values": {"sites": {"Ca1": {"Vzz_1e21_V_per_m2": -3.12, "asymmetry": 0.37, "Vzz_axis": "towards a neighbouring P", "isotope": "43Ca", "quadrupole_coupling_size_MHz": 3.08, "highest_NQR_line_MHz": 0.651}, "Ca2": {"Vzz_1e21_V_per_m2": -1.6, "asymmetry": 0.64, "Vzz_axis": "at 17° to its shortest bond (to P)", "isotope": "43Ca", "quadrupole_coupling_size_MHz": 1.58, "highest_NQR_line_MHz": 0.323}, "P": {"Vzz_1e21_V_per_m2": -2.57, "asymmetry": 0.43}}}, "ground_state": {"method": "r²SCAN+rVV10", "program": "dft", "energy_above_hull_meV_per_atom": 93, "magnetic_order": "ferromagnetic", "kind_of_order_is_decided_in_this_method": false}, "notes_on_the_results": {"notes": ["At P, a coarser mesh of k-points may change the gradient by up to a quarter, or by 0.04 × 10²¹ V/m² where it is small.", "The remaining notes are on the crystal's structure and ground state.", "DFT often gives a metal weak moments that the real one lacks, so this one's may not be real."]}, "run_times": {"this_property": ["r²SCAN+rVV10 single point with electric field gradients, 2 runs (16 atoms, spin-polarised): 78 s (200 k-points) and 2.7 min (400 k-points) on 16 vCPUs (Intel Xeon)."]}}